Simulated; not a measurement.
{"formula": "CaIr2GeSi", "space_group": "I4mm", "property": "Mössbauer parameters", "of": {"nucleus": "193Ir"}, "method": {"name": "r²SCAN", "program": "dft", "known_error": "These runs use's own PAW data, which differ from the ground state's."}, "notes": ["Spin–orbit coupling is left out, which can move the gradients at and beside Ir. In our tests it moved some heavy elements' by next to nothing, and Bi's in Bi₂Se₃ by over half."], "values": {"sites": {"Ir": {"isomer_shift_mm_per_s": -0.39, "quadrupole_splitting_mm_per_s": -0.9, "Vzz_1e21_V_per_m2": -5.44, "asymmetry": 0.7, "Vzz_axis": "at right angles to c"}}}, "structure": {"cell": {"a": 4.12, "c": 10.174}, "sites": [["Ca", "2a", 0, 0, 0], ["Ir", "4b", 0, 0.5, 0.2449], ["Ge", "2a", 0, 0, 0.3794], ["Si", "2a", 0, 0, 0.6305]], "relaxed_in": "r²SCAN", "starting_structure": "a guess, made by putting other elements into another crystal's structure, and relaxing or resizing it with learned potentials"}, "ground_state": {"method": "r²SCAN", "program": "dft", "energy_above_hull_meV_per_atom": 0, "magnetic_order": "none"}, "notes_on_the_results": {"notes": ["The parameters are for atoms at rest. Velocities are for the γ ray of 73 keV. The splitting has the sign of eQVzz, for the ground level's tabulated quadrupole moment Q of +751 mb (Stone, IAEA, INDC(NDS)-0833, 2021).", "By Löwdin's projections in the DFT code, Ir's d orbitals hold 8.12 electrons, and dxy + dx²−y² − (dxz + dyz)/2 − dz² is +0.09, with z along the axis of Vzz. These counts move charge from anions to cations, so they compare only between sites with like neighbours, and to about 0.03 electron. A positive imbalance makes Vzz more positive, but uneven p orbitals, which aren't counted, often outweigh it.", "The isomer shift is against Ir metal, from the density at the nucleus by a straight line that is fitted to the measured shifts of 7 sites. So few sites make the known error itself unsure, and five of them are complex ions, which we calculated in salts of our own choice."]}, "run_times": {"this_property": ["r²SCAN single point with electric field gradients (5 atoms, 4,608 k-points): 94 s on 4 vCPUs (Intel Xeon).", "r²SCAN single point with electric field gradients on a coarser k-mesh as a check (5 atoms, 2,304 k-points): 39 s on 4 vCPUs (Intel Xeon).", "r²SCAN single point (5 atoms, 972 k-points): 17 s on 4 vCPUs (AMD EPYC).", "Together these used 10 vCPU-minutes."]}}